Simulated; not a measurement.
{"formula": "NaVF3", "space_group": "Pnma", "property": "magnetic ordering temperature, exchange couplings and magnons", "method": {"name": "r²SCAN+U (U = 1 eV on V) fit to collinear orders' energies, with a classical Monte Carlo", "program": "The DFT code and UppASD 6.0.2", "known_error": "On oxides and fluorides with a U it was mostly too low, and came within a quarter of the measured ordering temperature for 7 of 9 in our first test but only 1 of 11 in a second, where it gave 0.1 to 2 times the measured one, and it was far too high for a ferromagnetic iodide."}, "notes": ["These values belong to the calculated collinear order, which may well not be the real one, and another order would have others.", "The couplings are from the energies of collinear orders, with the relaxed crystal held. 20 runs were made, in cells of up to 40 atoms. The k-meshes have 24 to 36 points.", "The magnons are from linear spin-wave theory without anisotropy.", "The Curie–Weiss temperature is much rougher than an ordering temperature, and can have the wrong sign where couplings compete.", "A coupling's neighbours are the number of such pairs that an atom of its first site has, on average.", "With the same couplings, quantum spins S would have mean-field and Curie–Weiss temperatures (S + 1)/S times as large as these classical ones.", "With a U the couplings and magnons may still be too strong. Classical spins order too low, which can hide that in the temperature.", "The remaining notes are on the crystal's structure and ground state.", "In our tests on five chlorides and bromides, the gap in r²SCAN with a U was up to 1.5 eV too narrow. We have tested no fluoride, whose gap may be several eV too narrow.", "r²SCAN+U can choose the wrong magnetic order, or give one to a crystal that really has none."], "caution": "The crystal's structure or ground state is in some doubt; see the notes after the results.", "structure": {"cell": {"a": 5.692, "b": 7.844, "c": 5.451}, "sites": [["Na", "4c", 0.0613, 0.25, 0.4822], ["V", "4a", 0, 0, 0], ["F", "4c", 0.4481, 0.25, 0.6193], ["F", "8d", 0.196, 0.5625, 0.6912]], "relaxed_in": "r²SCAN+U (U = 1 eV on V)", "starting_structure": "a calculated one from the Alexandria database"}, "values": {"neel_temperature_K": 11, "mean_field_temperature_K": 16, "curie_weiss_temperature_K": -14, "model_keeps_the_order": true, "magnon_bandwidth_meV": 2.8, "fastest_magnon_speed_km_per_s": 1.2, "slowest_magnon_speed_km_per_s": 0.54, "mean_spins_with_what_they_induce_μB": {"V": 3.0}, "chief_couplings": [{"pair": "V–V", "distance_Å": 3.92, "neighbours": 2, "spins": "opposed", "J_meV": -0.14}, {"pair": "V–V", "distance_Å": 3.94, "neighbours": 4, "spins": "opposed", "J_meV": -0.9}, {"pair": "V–V", "distance_Å": 5.45, "neighbours": 2, "spins": "parallel", "J_meV": 0.01}, {"pair": "V–V", "distance_Å": 5.56, "neighbours": 8, "spins": "parallel", "J_meV": 0.02}, {"pair": "V–V", "distance_Å": 5.69, "neighbours": 2, "spins": "parallel", "J_meV": 0.02}, {"pair": "V–V", "distance_Å": 6.72, "neighbours": 4, "spins": "opposed", "J_meV": 0.0}, {"pair": "V–V", "distance_Å": 6.91, "neighbours": 4, "spins": "opposed", "J_meV": 0.0}, {"pair": "V–V", "distance_Å": 7.84, "neighbours": 2, "spins": "parallel", "J_meV": 0.01}, {"pair": "V–V", "distance_Å": 7.88, "neighbours": 2, "spins": "parallel", "J_meV": 0.03}]}, "measured": ["Measured: Curie-Weiss temperature -59 K (distorted perovskite, magnetic susceptibility).", "Measured: Curie-Weiss temperature -52.5 K (distorted perovskite, magnetic susceptibility)."], "ground_state": {"method": "r²SCAN+U", "program": "dft", "energy_above_hull_meV_per_atom": 0, "magnetic_order": "antiferromagnetic"}, "notes_on_the_results": {"notes": ["They are fitted to E = −Σ J e·e over pairs of unit vectors, so a positive J favours parallel spins. There are 10 couplings, out to 7.9 Å, which take in those of longer bonds. The fit has no separate term for one bond within that reach, at 7.88 Å, so its coupling is either missing or taken in by others. The fit misses the energies by 0.00 meV per spin, where those energies span 3.9 meV per spin.", "All of one atom's couplings add up to: V +4.14 meV. In such a sum each counts as positive where it favours this order. In the model, parallel spins lie 3.9 meV per spin above this order, with the structure held.", "In the model this order is stable against every small turn, so no spiral, canting or other order lies lower.", "The remaining notes are on the crystal's structure and ground state.", "In rougher runs, whose k-points may differ, another magnetic order lies only 2.2 meV per V above the one that is given, and has a gap in r²SCAN+U that is about 0.3 eV narrower."]}, "run_times": {"this_property": ["r²SCAN+U single point, 4 runs (20 atoms, 36 k-points, spin-polarised): 22 to 39 s each on 4 vCPUs (Intel Xeon), summing to 1.9 min.", "r²SCAN+U single point, 16 runs (40 atoms, spin-polarised): from 9 s (3×3×3 k-mesh) to 32 s (24 k-points) on 16 vCPUs, summing to 5.3 min.", "UppASD, classical Heisenberg Monte Carlo temperature scan with the model's ground state and spin waves (4 spins and 60 couplings per cell, supercells of some thousands of spins): 21 s on 16 vCPUs (AMD EPYC).", "Together these used 99 vCPU-minutes."]}}